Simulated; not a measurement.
{"formula": "Sc4SiTe3", "space_group": "P2/c", "property": "plasma frequency and Fermi velocity", "method": {"name": "r²SCAN", "program": "The DFT code and BoltzTraP2 26.3.1", "known_error": "In our tests on 28 metals, its plasma frequencies missed the measured ones by 13% in the median and were mostly too high, most of all in the magnets Fe and FeSn, at 1.7 and 2.6 times the measured."}, "notes": ["BoltzTraP2 interpolated the bands from 2976 irreducible k-points. The sums over the Fermi surface are at 300 K, without spin–orbit coupling. The plasma frequency is Drude's, unscreened. All electrons are taken to have one mean free path λ, which isn't calculated. Correlations that make electrons heavier are left out."], "structure": {"cell": {"a": 7.151, "b": 8.225, "c": 7.041, "beta": 109.16}, "sites": [["Sc", "4g", 0.2177, 0.1111, 0.0017], ["Sc", "4g", 0.2286, 0.3428, 0.4744], ["Si", "2e", 0, 0.1166, 0.25], ["Te", "2e", 0, 0.619, 0.25], ["Te", "2f", 0.5, 0.3802, 0.25], ["Te", "2f", 0.5, 0.8774, 0.25]], "relaxed_in": "r²SCAN", "starting_structure": "a calculated one from the Alexandria database"}, "values": {"plasma_frequency_eV": 2.72, "rms_fermi_velocity_1e5_m_per_s": 3.86, "resistivity_times_mean_free_path_1e-16_ohm_m2": 27.3, "lowest_plasma_frequency_eV": 2.15, "highest_plasma_frequency_eV": 3.44, "resistivity_times_mean_free_path_along_best_axis_1e-16_ohm_m2": 18.1, "resistivity_times_mean_free_path_along_worst_axis_1e-16_ohm_m2": 40.2}, "ground_state": {"method": "r²SCAN", "program": "dft", "energy_above_hull_meV_per_atom": 5, "magnetic_order": "none"}, "notes_on_the_results": {"notes": ["The plasma frequency is 3.44 eV at 7° from c, 2.39 at 7° from the normal to the bc plane and 2.15 along b, with a root mean square of 2.72.", "The resistivity times λ is 18.1 × 10⁻¹⁶ Ω m² at 6° from c, 33.6 at 6° from the normal to the bc plane and 40.2 along b, with a harmonic mean of 27.3."]}, "run_times": {"this_property": ["r²SCAN single point with band energies, 10 runs (16 atoms, 120 k-points): from 15 s (bands at 63 k-points) to 2.1 min (bands at 1,488 k-points) on 16 vCPUs (AMD EPYC), summing to 8.9 min.", "BoltzTraP2, band interpolation and Boltzmann transport, 5 runs (16 atoms, 6 bands): from 2 s (63 irreducible k-points) to 40 s (2,976 irreducible k-points) on 4 vCPUs (Intel Xeon), summing to 52 s.", "Together these used 2.4 vCPU-hours."]}}